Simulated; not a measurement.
{"series": "Wet etching of SiF₃–OSi(NH₂)₃, with 3 further water molecules", "what_changes": "the etchant", "about": "These values are gathered from the members' own records, and the series may have further members that aren't given here. A pair of members is compared in the methods that have both. The methods disagree on it if two put it in opposite orders, each by more than any stated margin, and it's otherwise too close to tell if one is within that margin. Signs are counted likewise. A percentage is null where the mean size is within the margin. Agreement between methods doesn't show that they're right.", "quantities": [{"quantity": "the free-energy barrier at 25 °C, in kJ/mol, as the largest rise from the separate reactants, their complex or an intermediate", "methods_and_checks": ["Each cluster is a free molecule, whose name gives the bond that breaks after a dash, or as atoms 1 and 2 of its SMILES, and one step's rate isn't a film's etch rate. The functionals' values are def2-TZVPD single points by PySCF 2.15.1, in SMD water unless another continuum is named, on B3LYP-D4's structures, which a learned potential proposed, and with B3LYP-D4's vibrations. Any CCSD(T) is Psi4 1.11's DLPNO, with MP2's correction to the basis limit and ωB97M-V's solvation. The separate reactants are the cluster alone, and the etchant with its waters, each at 1 mol/L but for water, which is pure. Every method's barrier is along the path whose top is the lowest found by ωB97M-V, though it may start from a minimum beside that path, and every method's highest free energy is on that same path, which needn't be the lowest by the other methods. These calculations missed their check against measurements. ωB97M-V's barriers are 13 kJ/mol (17%) off on average for molecules in water, and order 49 of 53 clearly different pairs rightly, but its differences are about as far off as the measured ones are large. Against films' etch rates it's 27 kJ/mol (30%) off for Si, Ge and their compounds, and 44 (54%) too low for metals' oxides. It orders only 24 of 35 clear pairs of films rightly, and wrongly makes nitride faster than silica in dilute HF, and Ge slower than Si in H₂O₂.", {"for": ["OH⁻", "H₃O⁺ (hydrolysis)", "water, helped by H₃PO₄"], "about": "Water's own path also runs in such a bath, so a barrier above water's doesn't mean that this etchant slows the step."}, {"for": ["HF with H₃O⁺"], "about": "The etchant's parts start together, and the cost of bringing them together from a dilute bath is left out."}], "members": [{"member": "water", "note": "Associative. Its record lists a doubt.", "ωB97M-V": 56.6, "PBE0-D3(BJ)": 53.6, "r²SCAN-D4": 53.2, "LC-ωPBE-D3(BJ)": 60.3, "ωB97M-V in C-PCM": 55.6}, {"member": "OH⁻", "note": "Associative.", "ωB97M-V": 54.2, "PBE0-D3(BJ)": 62.8, "r²SCAN-D4": 53.5, "LC-ωPBE-D3(BJ)": 56.0, "ωB97M-V in C-PCM": 61.7}, {"member": "H₃O⁺ (hydrolysis)", "note": "Associative.", "ωB97M-V": 28.7, "PBE0-D3(BJ)": 34.5, "r²SCAN-D4": 31.8, "LC-ωPBE-D3(BJ)": 35.2, "ωB97M-V in C-PCM": 27.2}, {"member": "HF", "note": "Associative.", "ωB97M-V": 35.2, "PBE0-D3(BJ)": 42.3, "r²SCAN-D4": 33.2, "LC-ωPBE-D3(BJ)": 38.1, "ωB97M-V in C-PCM": 35.8}, {"member": "F⁻", "note": "Associative.", "ωB97M-V": 50.1, "PBE0-D3(BJ)": 45.0, "r²SCAN-D4": 44.3, "LC-ωPBE-D3(BJ)": 51.6, "ωB97M-V in C-PCM": 53.9}, {"member": "HF₂⁻", "note": "Associative.", "ωB97M-V": 58.2, "PBE0-D3(BJ)": 52.6, "r²SCAN-D4": 55.8, "LC-ωPBE-D3(BJ)": 63.4, "ωB97M-V in C-PCM": 61.1}, {"member": "HF with H₃O⁺", "note": "Associative. Its zero leaves out the coming together of HF and H₃O⁺ from a dilute bath, whose free energy is +21 kJ/mol by ωB97M-V at 1 mol/L, from three waters round each.", "ωB97M-V": 42.6, "PBE0-D3(BJ)": 38.7, "r²SCAN-D4": 34.7, "LC-ωPBE-D3(BJ)": 40.9, "ωB97M-V in C-PCM": 44.1}, {"member": "H₃PO₄", "note": "Associative.", "ωB97M-V": 25.7, "PBE0-D3(BJ)": 28.2, "r²SCAN-D4": 28.0, "LC-ωPBE-D3(BJ)": 28.6, "ωB97M-V in C-PCM": 26.3}, {"member": "water, helped by H₃PO₄", "note": "Associative. Its record lists a doubt.", "ωB97M-V": 41.0, "PBE0-D3(BJ)": 40.6, "r²SCAN-D4": 35.3, "LC-ωPBE-D3(BJ)": 39.5, "ωB97M-V in C-PCM": 43.3}], "agreement": {"margin": 4.0, "all methods": {"on_each_member's_sign": {"agree": 9, "disagree": 0}, "on_each_pair's_order": {"agree": 24, "disagree": 2, "too_close_to_tell": 10}}, "PBE0-D3(BJ) against ωB97M-V": {"on_each_member's_sign": {"agree": 9, "disagree": 0}, "on_each_pair's_order": {"agree": 28, "disagree": 0, "too_close_to_tell": 8}, "mean_difference": 0.667, "mean_absolute_difference_as_percent_of_the_mean_size": 10.7, "mean_absolute_difference_in_changes_between_members_as_percent_of_their_mean_size": 45.4}, "r²SCAN-D4 against ωB97M-V": {"on_each_member's_sign": {"agree": 9, "disagree": 0}, "on_each_pair's_order": {"agree": 26, "disagree": 0, "too_close_to_tell": 10}, "mean_difference": -2.5, "mean_absolute_difference_as_percent_of_the_mean_size": 8.5, "mean_absolute_difference_in_changes_between_members_as_percent_of_their_mean_size": 30.6}, "LC-ωPBE-D3(BJ) against ωB97M-V": {"on_each_member's_sign": {"agree": 9, "disagree": 0}, "on_each_pair's_order": {"agree": 28, "disagree": 0, "too_close_to_tell": 8}, "mean_difference": 2.37, "mean_absolute_difference_as_percent_of_the_mean_size": 7.1, "mean_absolute_difference_in_changes_between_members_as_percent_of_their_mean_size": 22.4}, "ωB97M-V in C-PCM against ωB97M-V": {"on_each_member's_sign": {"agree": 9, "disagree": 0}, "on_each_pair's_order": {"agree": 30, "disagree": 0, "too_close_to_tell": 6}, "mean_difference": 1.86, "mean_absolute_difference_as_percent_of_the_mean_size": 5.5, "mean_absolute_difference_in_changes_between_members_as_percent_of_their_mean_size": 21.7}}}, {"quantity": "the path's highest free energy above the separate reactants at 25 °C, in kJ/mol", "methods_and_checks": ["Each cluster is a free molecule, whose name gives the bond that breaks after a dash, or as atoms 1 and 2 of its SMILES, and one step's rate isn't a film's etch rate. The functionals' values are def2-TZVPD single points by PySCF 2.15.1, in SMD water unless another continuum is named, on B3LYP-D4's structures, which a learned potential proposed, and with B3LYP-D4's vibrations. Any CCSD(T) is Psi4 1.11's DLPNO, with MP2's correction to the basis limit and ωB97M-V's solvation. The separate reactants are the cluster alone, and the etchant with its waters, each at 1 mol/L but for water, which is pure. Every method's barrier is along the path whose top is the lowest found by ωB97M-V, though it may start from a minimum beside that path, and every method's highest free energy is on that same path, which needn't be the lowest by the other methods. These calculations missed their check against measurements. ωB97M-V's barriers are 13 kJ/mol (17%) off on average for molecules in water, and order 49 of 53 clearly different pairs rightly, but its differences are about as far off as the measured ones are large. Against films' etch rates it's 27 kJ/mol (30%) off for Si, Ge and their compounds, and 44 (54%) too low for metals' oxides. It orders only 24 of 35 clear pairs of films rightly, and wrongly makes nitride faster than silica in dilute HF, and Ge slower than Si in H₂O₂.", {"for": ["OH⁻", "H₃O⁺ (hydrolysis)", "water, helped by H₃PO₄"], "about": "Water's own path also runs in such a bath, so a barrier above water's doesn't mean that this etchant slows the step."}, {"for": ["HF with H₃O⁺"], "about": "The etchant's parts start together, and the cost of bringing them together from a dilute bath is left out."}], "members": [{"member": "water", "ωB97M-V": 26.9, "PBE0-D3(BJ)": 20.4, "r²SCAN-D4": 16.6, "LC-ωPBE-D3(BJ)": 25.7, "ωB97M-V in C-PCM": 35.6}, {"member": "OH⁻", "ωB97M-V": 39.1, "PBE0-D3(BJ)": 39.9, "r²SCAN-D4": 34.1, "LC-ωPBE-D3(BJ)": 44.4, "ωB97M-V in C-PCM": 41.4}, {"member": "H₃O⁺ (hydrolysis)", "ωB97M-V": 4.7, "PBE0-D3(BJ)": 4.9, "r²SCAN-D4": 0.7, "LC-ωPBE-D3(BJ)": 4.5, "ωB97M-V in C-PCM": 6.0}, {"member": "HF", "ωB97M-V": 10.2, "PBE0-D3(BJ)": 13.0, "r²SCAN-D4": 3.7, "LC-ωPBE-D3(BJ)": 7.4, "ωB97M-V in C-PCM": 19.0}, {"member": "F⁻", "ωB97M-V": 37.6, "PBE0-D3(BJ)": 34.8, "r²SCAN-D4": 30.2, "LC-ωPBE-D3(BJ)": 41.6, "ωB97M-V in C-PCM": 42.4}, {"member": "HF₂⁻", "ωB97M-V": 39.7, "PBE0-D3(BJ)": 35.0, "r²SCAN-D4": 26.7, "LC-ωPBE-D3(BJ)": 38.4}, {"member": "HF with H₃O⁺", "ωB97M-V": -15.6, "PBE0-D3(BJ)": -13.1, "r²SCAN-D4": -17.9, "LC-ωPBE-D3(BJ)": -13.4, "ωB97M-V in C-PCM": -14.3}, {"member": "H₃PO₄", "ωB97M-V": 5.4, "PBE0-D3(BJ)": -3.8, "r²SCAN-D4": -6.3, "LC-ωPBE-D3(BJ)": 0.5, "ωB97M-V in C-PCM": 13.1}, {"member": "water, helped by H₃PO₄", "ωB97M-V": 11.5, "PBE0-D3(BJ)": 8.4, "r²SCAN-D4": 0.3, "LC-ωPBE-D3(BJ)": 6.3, "ωB97M-V in C-PCM": 21.4}]}, {"quantity": "the free energy of the whole reaction with the neutral reagent, between separate molecules with no explicit water at 25 °C, in kJ/mol", "methods_and_checks": ["Each cluster is a free molecule, whose name gives the bond that breaks after a dash, or as atoms 1 and 2 of its SMILES, and one step's rate isn't a film's etch rate. The functionals' values are def2-TZVPD single points by PySCF 2.15.1, in SMD water unless another continuum is named, on B3LYP-D4's structures, which a learned potential proposed, and with B3LYP-D4's vibrations. Any CCSD(T) is Psi4 1.11's DLPNO, with MP2's correction to the basis limit and ωB97M-V's solvation. The separate reactants are the cluster alone, and the etchant with its waters, each at 1 mol/L but for water, which is pure.", "Against eight measured equilibria, ωB97M-V's net reactions are 28 kJ/mol (109%) too favourable for the four in which HF replaces a borate's OH, and 6 (47%) off on average for the rest.", {"for": ["HF"], "about": "Against the NBS tables (Wagman et al., J. Phys. Chem. Ref. Data 11, Suppl. 2, 1982), ωB97M-V in SMD hydrates a lone HF 14 kJ/mol (43%) too weakly, and a water 4 kJ/mol (16%) too strongly, which by itself makes the side with HF too high."}], "members": [{"member": "water", "ωB97M-V": 10.0, "PBE0-D3(BJ)": 10.7, "r²SCAN-D4": 9.5, "LC-ωPBE-D3(BJ)": 12.5, "CCSD(T)": 10.5, "ωB97M-V in C-PCM": 10.2}, {"member": "HF", "ωB97M-V": -1.8, "PBE0-D3(BJ)": -0.1, "r²SCAN-D4": -5.2, "LC-ωPBE-D3(BJ)": 2.9, "CCSD(T)": -3.9, "ωB97M-V in C-PCM": 0.9}, {"member": "H₃PO₄", "ωB97M-V": 34.4, "PBE0-D3(BJ)": 34.6, "r²SCAN-D4": 34.4, "LC-ωPBE-D3(BJ)": 35.5, "CCSD(T)": 33.1, "ωB97M-V in C-PCM": 35.4}], "agreement": {"margin": 4.0, "all methods": {"on_each_member's_sign": {"agree": 2, "disagree": 0, "too_close_to_tell": 1}, "on_each_pair's_order": {"agree": 3, "disagree": 0}}, "PBE0-D3(BJ) against ωB97M-V": {"on_each_member's_sign": {"agree": 2, "disagree": 0, "too_close_to_tell": 1}, "on_each_pair's_order": {"agree": 3, "disagree": 0}, "mean_difference": 0.867, "mean_absolute_difference_as_percent_of_the_mean_size": 5.6, "mean_absolute_difference_in_changes_between_members_as_percent_of_their_mean_size": 4.1}, "r²SCAN-D4 against ωB97M-V": {"on_each_member's_sign": {"agree": 2, "disagree": 0, "too_close_to_tell": 1}, "on_each_pair's_order": {"agree": 3, "disagree": 0}, "mean_difference": -1.3, "mean_absolute_difference_as_percent_of_the_mean_size": 8.4, "mean_absolute_difference_in_changes_between_members_as_percent_of_their_mean_size": 9.4}, "LC-ωPBE-D3(BJ) against ωB97M-V": {"on_each_member's_sign": {"agree": 2, "disagree": 0, "too_close_to_tell": 1}, "on_each_pair's_order": {"agree": 3, "disagree": 0}, "mean_difference": 2.77, "mean_absolute_difference_as_percent_of_the_mean_size": 18.0, "mean_absolute_difference_in_changes_between_members_as_percent_of_their_mean_size": 9.9}, "CCSD(T) against ωB97M-V": {"on_each_member's_sign": {"agree": 2, "disagree": 0, "too_close_to_tell": 1}, "on_each_pair's_order": {"agree": 3, "disagree": 0}, "mean_difference": -0.967, "mean_absolute_difference_as_percent_of_the_mean_size": 8.4, "mean_absolute_difference_in_changes_between_members_as_percent_of_their_mean_size": 7.2}, "ωB97M-V in C-PCM against ωB97M-V": {"on_each_member's_sign": {"agree": 2, "disagree": 0, "too_close_to_tell": 1}, "on_each_pair's_order": {"agree": 3, "disagree": 0}, "mean_difference": 1.3, "mean_absolute_difference_as_percent_of_the_mean_size": 8.4, "mean_absolute_difference_in_changes_between_members_as_percent_of_their_mean_size": 6.9}}}]}